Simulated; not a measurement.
{"formula": "SrLa2SnN4", "space_group": "Cmcm", "property": "spin–orbit splittings at the band edges", "method": {"name": "r²SCAN with spin–orbit coupling", "program": "dft", "known_error": "In our tests on 11 semiconductors with no atom heavier than tellurium, r²SCAN's split-off energies were typically 5% under the measured ones (in Carrier and Wei, arXiv:cond-mat/0403409), while its gaps are usually too narrow, and its spin splittings have had only one test against measurement (Sakano et al., arXiv:1205.3005)."}, "notes": ["The bands, and so the gap, were made self-consistent with spin–orbit coupling, with no atom moved.", "The crystal has an inversion, which with time reversal keeps every level twofold, so no band's spins are split.", "Coordinates of k are in the reciprocal axes of the conventional cell."], "structure": {"cell": {"a": 3.638, "b": 12.597, "c": 12.733}, "sites": [["Sr", "4c", 0, 0.1053, 0.25], ["La", "8f", 0, 0.3707, 0.0334], ["Sn", "4c", 0, 0.837, 0.25], ["N", "4a", 0, 0, 0], ["N", "4c", 0, 0.4331, 0.25], ["N", "8f", 0, 0.2617, 0.6224]], "relaxed_in": "r²SCAN", "starting_structure": "a calculated one from the Alexandria database"}, "values": {"r²SCAN_gap_without_the_coupling_eV": 0.83, "r²SCAN_gap_with_the_coupling_eV": 0.78, "valence_top_at": "zone-boundary point k = (0.5, 0.5, 0)", "conduction_bottom_at": "Γ", "valence_spin_splitting_meV": 0, "valence_spin_splitting_coefficient_α_eV_Å": 0, "conduction_spin_splitting_meV": 0, "conduction_spin_splitting_coefficient_α_eV_Å": 0}, "ground_state": {"method": "r²SCAN", "program": "dft", "energy_above_hull_meV_per_atom": 73, "magnetic_order": "none"}, "notes_on_the_results": {"notes": ["Without the coupling, the valence edge at the zone-boundary point k = (0.5, 0.5, 0) has three levels within 247 meV. With it, the second pair of levels there lies 89 meV lower than the first, and the third 331 meV lower. The closest fit to one threefold level has a split-off energy of 213 meV. That doesn't count as a value, since without the coupling another level lies only 12 meV beyond them, and may be among those pairs.", "Without the coupling, the conduction edge isn't a threefold level that lies clear of the other bands, so it gets no split-off energy.", "The remaining notes are on the crystal's structure and ground state.", "At its size, the gap in r²SCAN is typically 20 to 40% too narrow, by our tests, and can be under half the real one."]}, "run_times": {"this_property": ["r²SCAN+SOC single point with band energies (16 atoms, 80 k-points, with a search for the band edges over many further k-points): 24 s on 16 vCPUs (AMD EPYC)."]}}